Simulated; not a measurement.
{"formula": "Sr2Ni2In", "space_group": "C2/c", "property": "optical response and colour of a metal", "method": {"name": "r²SCAN", "program": "dft", "known_error": "In our tests on 21 metals, its reflectance near 633 nm missed the measured one by 4 percentage points in the median, but by 19 to 28 in copper, TiN and AuAl₂, and in an earlier test by 38 in VN."}, "notes": ["The spectrum is that of independent particles, without local fields or spin–orbit coupling. The free electrons' damping isn't calculated, but taken as 0.1 eV. The transitions between bands are smeared by 0.1 eV, and their lifetimes, which would smooth peaks and dips, are left out.", "A reflectance is a flat surface's at normal incidence, and the colour is that of its mirror reflection in daylight. They and ε are means over polarisations. The film is free-standing and has that mean ε, and the sunlight is AM1.5G. The sphere is far smaller than the wavelength, and a value for a range is a mean over photon energy.", "The lowest plasmon is taken as the first energy at which ε₁ rises through zero with an ε₂ under 2, or under 5 if that zero is sharp. The strongest peak of energy loss can lie far higher. Over 8 eV ε₁ often grazes zero, so the plasmon can be many eV wide, and another zero could have counted. Its energy hasn't been tested against measurement."], "values": {"unscreened_plasma_energy_of_free_electrons_eV": 2.3, "least_unscreened_plasma_energy_over_polarisations_eV": 1.9, "polarisation_of_plasmon_and_onset": "in the direction in which the crystal conducts best", "lowest_plasmon_eV": 10.46, "interband_onset_eV": null, "reflectance_percent": {"450 nm": 52, "550 nm": 55, "633 nm": 59, "650 nm": 60}, "permittivity_at_633_nm": {"ε1": -6.0, "ε2": 15}, "interband_ε2": {"0.5 eV": 62, "0.75 eV": 44, "1 eV": 36, "1.25 eV": 31, "1.5 eV": 22, "2 eV": 15, "3 eV": 9.0, "5 eV": 2.9}, "plasmonic_quality_−ε1/ε2_at_633_nm": 0.39, "colour_CIELAB": {"L*": 79, "a*": 2, "b*": 4, "C*": 4}, "sunlight_absorbed_by_an_opaque_piece_percent": 41, "daylight_through_a_10_nm_film_percent": 33, "width_of_hyperbolic_range_eV": 0.0, "absorption_of_a_small_sphere_in_water_um2_per_um3": {"400 to 700 nm": 23, "700 to 1350 nm": 5.4}, "mean_interband_ε2_from_800_to_2500_nm": 38}, "structure": {"cell": {"a": 10.035, "b": 6.022, "c": 8.013, "beta": 102.5}, "sites": [["Sr", "8f", 0.1473, 0.1368, 0.1452], ["Ni", "8f", 0.146, 0.351, 0.5035], ["In", "4e", 0, 0.6145, 0.25]], "relaxed_in": "r²SCAN", "starting_structure": "a calculated one, made by putting other elements into a structure from the Materials Project or the Crystallography Open Database and relaxing it with the learned potential PET-OMat"}, "ground_state": {"method": "r²SCAN", "program": "dft", "energy_above_hull_meV_per_atom": 93, "magnetic_order": "none"}, "notes_on_the_results": {"notes": ["The free electrons' plasma energy is 2.30 eV (2.8 at 23° from c, 2.1 at 35° from a and 1.9 along b). The plasmon is given for light polarised in the direction in which the crystal conducts best. That polarisation's ε₁ first rises through zero at 5.56 eV, but with an ε₂ of 2.3 that is too damped to count as a plasmon. With such a loss a zero counts only if its width is under a fifth of its energy, and this one's width is 2.19 eV. The lowest zero that is sharp, or has little loss, is the plasmon at 10.46 eV.", "Up to 8 eV, the mean ε₂ of the transitions between bands has a local peak of 3.3 at 6.5 eV. For light polarised in the direction in which the crystal conducts best, the ε₂ of the transitions between bands is already over 1 at 0.3 eV, the lowest energy that is looked at, so no onset is given. A clear window, in which it stays under 1 just above the plasmon, is looked for only where the plasmon lies under 5 eV.", "At 633 nm, by axis, ε is −11 + 14i at 31° from c, −6.5 + 15i at 43° from a and −0.50 + 17i along b. Depending on the polarisation, the reflectance runs from 52 to 67%, a contrast of 15 points.", "Between 0.5 and 5 eV, a small sphere of it in water absorbs with its most prominent peak at 4.74 eV, where its cross-section for each volume is 121 μm² per μm³ and ε is −1.7 + 2.2i for the polarisation that absorbs most. The sphere's plasmon needs ε₁ near −3.5 and a small ε₂.", "From 0.33 eV to 1.29 eV, ε₁ is negative for one polarisation and positive for another, and that is the widest of several such stretches. But to count as hyperbolic it has to be larger in size than ε₂ in both, and no such range is 0.05 eV wide. Within that stretch it comes nearest at 0.84 eV, where ε is −25 + 57i at 21° from c and 14 + 36i at 33° from a."]}, "run_times": {"this_property": ["r²SCAN single point with independent-particle optics (10 atoms, 288 k-points, 144-point k-mesh for the optics, 177 bands, k·p interpolation between the k-points): 77 s on 16 vCPUs (AMD EPYC)."]}}